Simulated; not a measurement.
{"property": "core-level binding energies and their shifts (XPS)", "surface": "bare Ru(0001)", "species": "Hf(OtBu)4 (tetrakis(tert-butoxo)hafnium), adsorbed whole. Its Hf is bonded to 1 Ru of the surface; 3 of its O are each bonded to 1 Ru of the surface; 3 of its H are each bonded to 1 Ru of the surface.", "structure_from": "r²SCAN+rVV10 in our DFT code relaxed it, after a search with a learned potential. It's the lowest structure found in which the adsorbate stays whole, and its reactions, which may lead lower, weren't searched for. In that functional it lies at -2.96 eV from the clean slab and the free adsorbate.", "series": ["Core levels after adsorption of compounds of Hf on bare Ru(0001), changing the ligands", "Core levels after adsorption of Hf(OtBu)4 on the close-packed faces of bare metals, changing the metal", "Core levels after adsorption of Hf(OtBu)4 on the metals, nitrides and oxides that meet in selective deposition, changing the surface", "Core levels after adsorption of Hf(OtBu)4 on Ru(0001), changing how the surface is ended"], "slab": "The slab was cut from the bulk crystal, with 4 atomic layers. The lowest 2 are held at the bulk's places. Its pattern was then repeated in a wider cell. Here its cell has 100 Ru, Hf, 16 C, 4 O and 36 H in all, on 1.57 nm², which makes 0.63 of the added species per nm².", "definition": "A binding energy is the energy that takes one electron out of that atom's core shell, with the other electrons relaxed and the nuclei held, as in the main line of an X-ray photoelectron spectrum (XPS). It counts from the Fermi level. For a shift from a gas, the clean face's work function is added. A shift is this line less the other, so that a positive one is a higher binding energy. Its initial-state part is the change in the depth of the shell's Kohn–Sham level without a hole, and its final-state part is the rest, which is negative where the hole is better screened. Satellites, multiplets and vibrations are left out.", "method": "Plane-wave PAW DFT in VASP 6.6.1, in r²SCAN, RPBE and PBEsol, all on that one structure, with a cutoff of 450 eV, real-space projectors, Gaussian smearing of 0.15 eV, a shifted 3×3 mesh, and the Coulomb kernel cut off across the vacuum. The PAW files are Ru, Hf_sv_GW, C, O and H. Each energy is the difference of two self-consistent total energies, with and without the hole (ΔSCF). The hole is spherical and has no spin, and the rest of the core is frozen. The runs have no spin. The electron goes to the Fermi level. Our own classical correction, for a charge and its mirror image with the calculated dipole, takes out the repulsion of the hole's periodic images. Charges are Bader's, from critic2, and count the hole's own. They're only a rough guide to a shift, since a hole makes its atom's basin swell, and the border between two atoms of one element moves easily. So a species' gain of Bader electrons overstates what the hole draws from the slab, most of all where its atom is bonded to the surface. A bond here is a distance within about 0.4 Å of the sum of two covalent radii.", "scale": "The calculation gives only differences, so each functional is made to match one measured line of each element, which no shift depends on: Hf 4f7/2 at 14.2 eV from the Fermi level in hafnium (as given by the X-Ray Data Booklet); O 1s at 539.9 eV in H2O gas (as given by Ozaki et al., 2016); C 1s at 290.84 eV in CH4 gas (as given by Wang and Chong, 2025); Ru 3d5/2 at 280 eV from the Fermi level in ruthenium (as given by the X-Ray Data Booklet).", "known_errors": "Our lab check was on faces of metals, clean and with atoms or small molecules. r²SCAN missed 19 measured shifts of the substrate's own top atoms by 0.07 eV on average, or 20% of their mean size (RPBE by 0.06 eV and PBEsol by 0.06 eV), and by 0.1 at most, and had the right sign in 15 of the 15 of 0.2 eV or more. It missed 34 binding energies by 0.20 eV on average, or 0.05% (RPBE by 0.26 eV and PBEsol by 0.27 eV), and by 0.7 at most. In a change of those from one species or surface to another it missed by 0.29 eV, or 23% of the changes' mean size. That met our own marks. It had no case like this one, with such a species on this sort of substrate, so these values' errors may be larger. A transition metal's own line in a compound is less sure: r²SCAN missed 6 measured shifts of Ti, Cr, Fe and Co between gases by 0.45 eV on average, or 18% (HSE06 by 0.30 eV). The scale of Hf is set in a metallic crystal, and carries over to other materials less well. On such scales r²SCAN's binding energies of gases were off from measurements by -0.1 to +0.1 eV for Sn, -1.2 to -0.3 eV for Ti, -1.1 to -0.3 eV for Cr, +0.3 to +0.4 eV for Fe and +0.2 to +0.9 eV for Co (at most 0.3%), and no other element was tested. A distance between such a line and another element's has that error too, and shifts between like compounds should be surer. On the molecules by which we chose the PAW files, r²SCAN's shifts differed on average from those of all-electron PySCF, whose whole core relaxes, by 0.04 eV for Hf (2%; 3 molecules; 0.25 eV in the final-state part alone), 0.03 eV for O (2%; 8 molecules; 0.05 eV in the final-state part alone), 0.05 eV for C (1%; 10 molecules; 0.03 eV in the final-state part alone) and 0.34 eV for Ru (5%; 3 molecules; 0.07 eV in the final-state part alone). In tests on Al, Cu or Ru, a line moved by 0.02 eV on average and 0.07 at most with the holes twice as far apart, at the same coverage (6 holes, in PBEsol); by 0.01 eV on average and 0.02 at most with a finer k-mesh (6 holes, in PBEsol); by 0.04 eV on average and 0.14 at most with a cutoff of 600 eV and exact projectors (6 holes, in r²SCAN). At the top of a tall species the holes' distance moved one by 0.11 eV. No thicker slab of a metal was tested. No shift of a surface species from a free molecule was checked against measurements, and such a one also has the error of the face's vacuum level. The lines are for this coverage, and include the field of the species in the other cells. In three PBEsol tests outside metals, a quarter of the coverage moved a line by 0.14 to 0.37 eV, or 14 to 27% of the species' change to the vacuum level. A line also depends on its structure: bonds 0.02 Å shorter moved one molecule's Hf 4f by 0.22 eV.", "substrate": {"about": "Its own lines are of a hole in a supercell of 96 atoms of the bulk crystal, at the slab's calculated lattice. The scales' crystals have lattices of their own, so even a pure metal's line can differ a little from the one that sets its scale.", "binding_energy_eV": {"Ru 3d5/2": {"r²SCAN": 279.99, "RPBE": 280.0, "PBEsol": 279.99}}, "clean_face's_work_function_eV": {"r²SCAN": 5.05, "RPBE": 4.87, "PBEsol": 5.17}, "work_function_with_the_species_in_r²SCAN_eV": 3.46}, "lines": [{"line": "Hf 4f7/2", "atom": "Hf1", "which_is": "Hf in Hf(OtBu)4, bonded to 4 O, and to Ru of the surface", "atoms_like_it_with_itself": 1, "bond_lengths_ang": {"O": [1.94, 2.07, 2.16, 2.17], "surface Ru": [2.59]}, "height_over_the_clean_face's_outermost_heavy_atom_ang": 2.4, "binding_energy_eV": {"r²SCAN": 15.33, "RPBE": 15.23, "PBEsol": 15.12}, "shifts": [{"from": "free Hf(OtBu)4's Hf bonded to 4 O", "eV": {"r²SCAN": -0.69, "RPBE": -0.69, "PBEsol": -0.48}, "initial-state_part_in_r²SCAN_eV": 1.86, "final-state_part_in_r²SCAN_eV": -2.55}], "in_r²SCAN": {"bader_charge_without_and_with_the_hole_e": [2.28, 2.11], "species'_gain_of_bader_electrons_with_the_hole": 1.01, "correction_for_the_hole's_images_already_included_eV": 0.0}}, {"line": "O 1s", "atom": "O2", "which_is": "O in Hf(OtBu)4, bonded to C and Hf, and to Ru of the surface", "atoms_like_it_with_itself": 3, "bond_lengths_ang": {"C": [1.44], "Hf": [2.17], "surface Ru": [2.19]}, "height_over_the_clean_face's_outermost_heavy_atom_ang": 2.3, "binding_energy_eV": {"r²SCAN": 530.89, "RPBE": 530.86, "PBEsol": 531.02}, "shifts": [{"from": "free Hf(OtBu)4's O bonded to C and Hf", "eV": {"r²SCAN": -0.3, "RPBE": -0.36, "PBEsol": -0.16}, "initial-state_part_in_r²SCAN_eV": 1.98, "final-state_part_in_r²SCAN_eV": -2.28}], "in_r²SCAN": {"bader_charge_without_and_with_the_hole_e": [-1.18, -0.74], "species'_gain_of_bader_electrons_with_the_hole": 0.58, "range_of_the_like_atoms'_initial-state_shifts_from_this_one_eV": [-0.01, 0.12], "correction_for_the_hole's_images_already_included_eV": -0.01}}, {"line": "C 1s", "atom": "C3", "which_is": "C in Hf(OtBu)4, bonded to O and 3 C", "atoms_like_it_with_itself": 4, "bond_lengths_ang": {"O": [1.44], "C": [1.52, 1.53, 1.53]}, "height_over_the_clean_face's_outermost_heavy_atom_ang": 3.2, "binding_energy_eV": {"r²SCAN": 286.51, "RPBE": 286.45, "PBEsol": 286.5}, "shifts": [{"from": "free Hf(OtBu)4's C bonded to O and 3 C", "eV": {"r²SCAN": -0.21, "RPBE": -0.33, "PBEsol": -0.17}, "initial-state_part_in_r²SCAN_eV": 1.71, "final-state_part_in_r²SCAN_eV": -1.92}], "in_r²SCAN": {"bader_charge_without_and_with_the_hole_e": [0.57, -0.53], "species'_gain_of_bader_electrons_with_the_hole": 0.53, "range_of_the_like_atoms'_initial-state_shifts_from_this_one_eV": [-0.3, 0.18], "correction_for_the_hole's_images_already_included_eV": -0.03}}, {"line": "O 1s", "atom": "O4", "which_is": "O in Hf(OtBu)4, bonded to C and Hf", "atoms_like_it_with_itself": 1, "bond_lengths_ang": {"C": [1.42], "Hf": [1.94]}, "height_over_the_clean_face's_outermost_heavy_atom_ang": 3.7, "binding_energy_eV": {"r²SCAN": 530.87, "RPBE": 530.83, "PBEsol": 530.95}, "shifts": [{"from": "free Hf(OtBu)4's O bonded to C and Hf", "eV": {"r²SCAN": -0.27, "RPBE": -0.35, "PBEsol": -0.18}, "initial-state_part_in_r²SCAN_eV": 1.47, "final-state_part_in_r²SCAN_eV": -1.74}], "in_r²SCAN": {"bader_charge_without_and_with_the_hole_e": [-1.23, -0.72], "species'_gain_of_bader_electrons_with_the_hole": 0.62, "correction_for_the_hole's_images_already_included_eV": -0.05}}, {"line": "C 1s", "atom": "C5", "which_is": "C in Hf(OtBu)4, bonded to 3 H and C", "atoms_like_it_with_itself": 12, "bond_lengths_ang": {"H": [1.09, 1.09, 1.1], "C": [1.52]}, "height_over_the_clean_face's_outermost_heavy_atom_ang": 3.2, "binding_energy_eV": {"r²SCAN": 284.41, "RPBE": 284.41, "PBEsol": 284.33}, "shifts": [{"from": "free Hf(OtBu)4's C bonded to 3 H and C", "eV": {"r²SCAN": -0.57, "RPBE": -0.72, "PBEsol": -0.56}, "initial-state_part_in_r²SCAN_eV": 1.71, "final-state_part_in_r²SCAN_eV": -2.28}], "in_r²SCAN": {"bader_charge_without_and_with_the_hole_e": [0.02, -1.11], "species'_gain_of_bader_electrons_with_the_hole": 0.49, "range_of_the_like_atoms'_initial-state_shifts_from_this_one_eV": [-0.44, 0.42], "correction_for_the_hole's_images_already_included_eV": -0.02}}, {"line": "Ru 3d5/2", "atom": "Ru6", "which_is": "surface Ru bonded to 9 Ru, and to O of the species", "atoms_like_it_with_itself": 3, "bond_lengths_ang": {"Ru": "2.62 to 2.76", "species O": [2.2]}, "height_over_the_clean_face's_outermost_heavy_atom_ang": 0.1, "binding_energy_eV": {"r²SCAN": 279.82, "RPBE": 279.83, "PBEsol": 279.86}, "shifts": [{"from": "the substrate's own line", "eV": {"r²SCAN": -0.17, "RPBE": -0.17, "PBEsol": -0.13}, "initial-state_part_in_r²SCAN_eV": -0.09, "final-state_part_in_r²SCAN_eV": -0.08}], "in_r²SCAN": {"bader_charge_without_and_with_the_hole_e": [0.15, -0.14], "range_of_the_like_atoms'_initial-state_shifts_from_this_one_eV": [-0.06, 0.0], "correction_for_the_hole's_images_already_included_eV": 0.0}}, {"line": "Ru 3d5/2", "atom": "Ru7", "which_is": "surface Ru bonded to H and 9 Ru", "atoms_like_it_with_itself": 3, "bond_lengths_ang": {"H": [2.06], "Ru": "2.56 to 2.75"}, "height_over_the_clean_face's_outermost_heavy_atom_ang": 0.0, "binding_energy_eV": {"r²SCAN": 279.63, "RPBE": 279.63, "PBEsol": 279.66}, "shifts": [{"from": "the substrate's own line", "eV": {"r²SCAN": -0.37, "RPBE": -0.37, "PBEsol": -0.33}, "initial-state_part_in_r²SCAN_eV": -0.3, "final-state_part_in_r²SCAN_eV": -0.07}], "in_r²SCAN": {"bader_charge_without_and_with_the_hole_e": [-0.02, -0.29], "correction_for_the_hole's_images_already_included_eV": 0.0}}, {"line": "Ru 3d5/2", "atom": "Ru8", "which_is": "surface Ru bonded to 9 Ru, and to Hf of the species", "atoms_like_it_with_itself": 1, "bond_lengths_ang": {"Ru": "2.54 to 2.86", "species Hf": [2.59]}, "height_over_the_clean_face's_outermost_heavy_atom_ang": -0.1, "binding_energy_eV": {"r²SCAN": 279.5, "RPBE": 279.52, "PBEsol": 279.52}, "shifts": [{"from": "the substrate's own line", "eV": {"r²SCAN": -0.49, "RPBE": -0.48, "PBEsol": -0.47}, "initial-state_part_in_r²SCAN_eV": -0.54, "final-state_part_in_r²SCAN_eV": 0.05}], "in_r²SCAN": {"bader_charge_without_and_with_the_hole_e": [-0.37, -0.63], "correction_for_the_hole's_images_already_included_eV": 0.0}}], "agreement_of_the_functionals": {"shifts_whose_sign_they_agree_on": 8, "shifts_whose_sign_they_disagree_on": 0, "their_mean_span": "0.12 eV, or 32% of the shifts' mean size"}, "clean_face's_top_atoms'_binding_energies_in_r²SCAN_eV": ["Ru bonded to 9 Ru, 0.0 Å deep: 279.65", "Ru bonded to 12 Ru, 2.0 Å deep: 280.16"], "structure": {"about": "In Å, with z along the outward normal. The atoms with lines are numbered, and the rest of the species and the slab's nearest atoms follow.", "cell_ang": [[13.485, 0.0, 0.0], [-6.743, 11.678, 0.0], [0.0, 0.0, 23.0]], "atoms": ["Hf1 0.00 0.00 0.00", "O2 -1.69 1.36 -0.08", "C3 2.93 -1.43 0.83", "O4 -0.75 -1.20 1.32", "C5 4.16 -0.54 0.85", "Ru6 2.28 -0.79 -2.26", "Ru7 -4.46 1.54 -2.36", "Ru8 -0.43 -0.83 -2.41", "C 2.32 -1.49 2.23", "C 3.32 -2.85 0.42", "O 1.95 -0.91 -0.09", "H 4.91 -0.91 1.55", "H 4.64 -0.50 -0.14", "H 3.91 0.49 1.11", "H 1.93 -0.52 2.54", "H 3.08 -1.81 2.95", "H 1.50 -2.21 2.25", "H 2.45 -3.45 0.17", "H 3.88 -3.36 1.22", "H 4.07 -2.81 -0.41", "C -3.05 3.28 0.60", "C -2.74 1.80 0.80", "C -4.01 0.99 0.55", "C -2.29 1.56 2.25", "H -3.61 3.42 -0.35", "H -3.74 3.64 1.37", "H -2.16 3.90 0.60", "H -4.71 1.07 1.38", "H -4.60 1.41 -0.31", "H -3.80 -0.06 0.36", "H -2.05 0.50 2.39", "H -1.41 2.15 2.49", "H -3.08 1.84 2.94", "C 1.65 2.15 2.22", "C 1.48 2.79 0.84", "C 0.42 3.88 0.93", "C 2.80 3.40 0.42", "O 1.09 1.76 -0.08", "H 1.79 2.92 2.98", "H 0.76 1.58 2.49", "H 2.51 1.49 2.24", "H -0.48 3.51 1.41", "H 0.16 4.25 -0.08", "H 0.80 4.74 1.49", "H 2.67 4.17 -0.38", "H 3.24 3.99 1.23", "H 3.53 2.65 0.11", "C -0.76 -3.60 1.39", "C -1.36 -2.32 1.95", "C -1.13 -2.22 3.46", "C -2.86 -2.30 1.65", "H -1.23 -4.48 1.83", "H -0.92 -3.65 0.30", "H 0.31 -3.66 1.57", "H -1.61 -3.05 3.97", "H -1.55 -1.29 3.84", "H -0.07 -2.24 3.69", "H -3.34 -3.19 2.06", "H -3.03 -2.29 0.57", "H -3.33 -1.42 2.09", "Ru 3.66 -3.13 -2.34", "Ru 2.35 3.93 -2.37", "Ru -3.09 3.92 -2.34", "Ru -1.74 1.54 -2.26", "Ru 1.00 1.65 -2.28", "Ru 5.04 -0.76 -2.36", "Ru -0.39 3.94 -2.36", "Ru -1.74 0.02 -4.42", "Ru -0.38 -2.35 -4.46", "Ru -4.44 0.00 -4.41", "Ru -5.78 2.34 -4.41", "Ru 0.97 0.02 -4.39", "Ru -3.08 2.34 -4.40", "Ru 2.30 -2.32 -4.39", "Ru -1.74 -3.12 -2.37", "Ru 3.64 0.00 -4.39", "Ru -3.09 -0.82 -2.37", "Ru 0.93 -3.13 -2.38", "Ru -7.13 1.57 -2.37", "Ru -5.80 -0.80 -2.36", "Ru 3.70 1.56 -2.38", "Ru -5.81 3.91 -2.36", "Ru -7.10 -3.12 -2.36", "Ru -3.07 -5.42 -2.36"]}, "run_times": ["the ground state of a slab in VASP, in PBEsol and then RPBE and then r²SCAN (157 atoms): 7,904 s on 16 vCPUs (AMD EPYC).", "a core hole of a slab in VASP, in PBEsol and then RPBE and then r²SCAN, 8 runs (157 atoms): 4,295 to 9,980 s each on 16 vCPUs (AMD EPYC)."]}